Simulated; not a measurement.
{"formula": "LaGaO3", "space_group": "Pnma", "property": "relaxed structure and ground state", "method": {"name": "LAK", "program": "VASP 6.6.1", "in_general": "The crystal is relaxed with density functional theory in VASP, a plane-wave PAW code, using LAK, a meta-GGA functional, with spin. DFT starts from a learned potential's guess (PET-MAD or PET-OMat) where that lies near the starting structure, and from the starting structure too where the guess goes far. A few collinear magnetic orders are tried wherever a moment survives, and the relaxation keeps the starting symmetry unless such an order lowers it. All this is at 0 K, for perfectly ordered crystals, without zero-point energy, spin–orbit coupling, a Hubbard U or long-range dispersion forces. VASP gives the energies, forces and stresses, and our own optimiser moves the atoms and the cell, with the stress corrected for the finite cutoff."}, "structure": {"cell": {"a": 5.561, "b": 7.875, "c": 5.569}, "sites": [["La", "4c", 0.0221, 0.25, 0.4945], ["Ga", "4a", 0, 0, 0], ["O", "4c", -0.0103, 0.25, 0.9283], ["O", "8d", 0.223, 0.5383, 0.7237]], "relaxed_in": "LAK", "starting_structure": "a measured one from the Crystallography Open Database", "before_relaxation": {"space_group": "Pnma", "cell": {"a": 5.49, "b": 7.771, "c": 5.523}, "sites": [["La", "4c", 0.0175, 0.25, 0.4964], ["Ga", "4a", 0, 0, 0], ["O", "4c", 0.005, 0.25, 0.9335], ["O", "8d", 0.219, 0.5371, 0.72]]}}, "values": {"volume_Å3_per_atom": 12.2, "density_g_per_cm3": 6.99, "formation_energy_eV_per_atom": -2.963, "band_gap_eV": 4.38, "least_direct_gap_eV": 4.51, "magnetic_order": "none"}, "measured": ["Measured at an unlisted temperature: a = 5.490 Å, b = 7.771 Å and c = 5.523 Å (Vasylechko et al., Materials Research Bulletin 35, 333, 2000; COD 1526869). The relaxed volume is 3.5% larger. In the measured cell, the relaxed fractional coordinates put every atom within 0.09 Å of its measured place."], "notes_on_the_results": {"notes": ["Relaxed LaGaO₃: space group Pnma, 20 atoms in the primitive cell, 12.20 Å³ per atom, 6.99 g/cm³", "Neighbours: La has 9 O at 2.42 to 2.99 Å [3 more O at 3.16 to 3.22 Å]. Ga has 6 O (4 at 2.00 and 2 at 2.01 Å) [GaO₆ octahedron]. O1 has 2 Ga at 2.01 Å (157° apart) and 3 La (1 at 2.42, 1 at 2.64 and 1 at 2.99 Å). O2 has 2 Ga at 2.00 Å (159° apart) and 3 La (1 at 2.47, 1 at 2.66 and 1 at 2.83 Å). The shortest La–Ga distance is 3.31 Å, La–La 3.89 Å and Ga–Ga 3.94 Å.", "Formation energy: −2.963 eV per atom, from double hcp La (space group P6_3/mmc, antiferromagnetic in LAK, unlike the real metal), α-Ga (space group Cmce) and O₂ molecules.", "Magnetism: no moments survive from a start with parallel spins.", "Band gap (LAK): 4.38 eV, indirect, from the zone-boundary point k = (0.5, 0, 0.5) to Γ. The least direct gap is 4.51 eV, at Γ. Here k is in the reciprocal axes of the conventional cell."]}, "run_times": {"this_calculation": ["VASP, LAK single point (20 atoms, 24 k-points, spin-polarised, light settings): 11 min on 4 vCPUs (AMD EPYC).", "VASP, LAK single point (20 atoms, 90 k-points): 8.8 min on 16 vCPUs (Intel Xeon).", "The learned potential PET-OMat, finite-difference Hessian to precondition DFT's relaxation (20 atoms): 13 s on 4 vCPUs (Intel Xeon).", "VASP, LAK relaxation (20 atoms, 24 k-points, 9 steps): 26 min on 16 vCPUs (AMD EPYC).", "VASP, LAK single point with band energies (20 atoms, 36 k-points, bands at 93 k-points): 13 min on 16 vCPUs (Intel Xeon).", "Together these used 14 vCPU-hours."]}}